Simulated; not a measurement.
{"material": "amorphous Y₀.₆Ga₀.₄O₁.₅ on monolayer MoTe₂", "family": "amorphous insulators on monolayer channels", "design": {"channel": "MoTe2", "host": "Y", "guest": "Ga", "share": 0.4, "nitrogen": 0}, "what": "one periodic stack of amorphous Y₀.₆Ga₀.₄O₁.₅ and monolayer MoTe₂, with two interfaces", "formula": "Ga23Mo12Y35H8O91Te24", "method": "A stack is periodic, with one perfect trigonal prismatic sheet of 12 formula units between the two faces of a film of the insulator. The film was melted and quenched alone by the learned potential PET-MAD, with every mass set to 25 u, and four hydrogens on each face, which extra anions balance (two H₂O in an oxide). Restraints kept it within 21 Å, the anions apart, and each hydrogen on an anion near its face. That potential, with D3's dispersion, laid the sheet on the film and set the stack's height. Then r²SCAN+rVV10 relaxed its atoms for up to about eight steps at Γ, and r²SCAN at one other k-point lined up the sheet and the film's middle by the potentials at their atoms. The insulator's edges are medians over 6 cells of the glass alone, which PET-MAD quenched and r²SCAN relaxed. They are from PBE0 with 1/ε∞ of exact exchange, in one snapshot of PET-MAD's zero-point and 300 K vibrations. The sheet is cut from the 2H crystal, as r²SCAN+rVV10 relaxes that. Its edges are the free sheet's in HSE06, each moved as spin–orbit coupling moves r²SCAN's. The code is our DFT code, but for the crystal, the spin–orbit shifts and the glass's ε∞, which are VASP's.", "check_against_measurements": {"summary": "This method failed its check, against 20 barriers for holes by photoemission on MoS₂ and WS₂ of one or more layers. A change of insulator was 1.31 eV off (root mean square), where 0.5 was allowed and predicting no change gives 1.28. The values were 1.0 eV off, and the worst, one each of TiO₂ and ZnO, 2.5 eV. Three changes of channel on silica were 0.95 eV off, against 0.57. Six conduction edges by internal photoemission were from 0.4 eV too low to 1.4 eV too high. These figures are from before hydrogen was tethered to the anions in the melt. The channel's gap, which the barrier for electrons subtracts, is unchecked, as are the density, the permittivity and the bonds.", "properties": {}}, "caveats": ["The barriers rest on the dipoles of the film's faces, which the potential and the assumed amount of hydrogen set, and the standard errors leave that out. The potential feels no long-range field, and nothing keeps a film unpolarised. So a stack's barriers are for the film's middle, between faces whose own can differ by 2 eV. An insulator that is grown on a sheet may meet it quite differently, and its screening of the sheet's gap isn't included.", "A stack has a gap if r²SCAN gives it over 0.3 eV at its one k-point. The others are averaged in, and the mean is unsound if they are the majority.", "By our own rule, a cell is partly crystallised if its cations' strongest Bragg peak is over half a perfect crystal's. Glassy ones have 0.15 to 0.4 of it, and some lie between.", "The hybrid's gaps of these glasses can miss those of real films by about 2 eV either way. Silica's is 9.9 eV against a measured 8.9 (Afanas'ev and Stesmans, 2000).", "The quick quench leaves defects in some films, such as molecules of water, or silicon with under four anions."], "this_stack": {"electron_barrier_ev": 1.737, "hole_barrier_ev": 2.372, "r2scan_gap_at_one_k_point_ev": 1.49}, "mean_of_all_stacks": {"electron_barrier_ev": 1.876, "hole_barrier_ev": 2.233, "percent_with_a_gap": 100.0}, "partly_crystallised": false, "strongest_bragg_peak_of_the_cations": 0.173, "closest_pair_across_without_hydrogen": {"atoms": "Te–O", "angstrom": 3.06}, "hydrogens_on_no_anion": 0, "oxygens_with_two_or_more_hydrogens": 1, "quench_ps": 15.0, "structure_from_learned_potential": {"lattice_angstrom": [[12.271, 0.0, 0.0], [-6.135, 10.627, 0.0], [0.0, 0.0, 24.218]], "sites_fractional": [["Mo", 0.1358, 0.6514, 0.0701], ["Te", 0.8028, 0.3187, 0.9941], ["Te", 0.8015, 0.319, 0.1434], ["Mo", 0.3009, 0.9848, 0.0703], ["Te", 0.9696, 0.6547, 0.9968], ["Te", 0.9672, 0.6483, 0.1445], ["Mo", 0.133, 0.1526, 0.0718], ["Te", 0.8035, 0.8194, 0.9963], ["Te", 0.7991, 0.818, 0.1452], ["Mo", 0.3007, 0.4863, 0.0696], ["Te", 0.9692, 0.1529, 0.9961], ["Te", 0.9669, 0.154, 0.1448], ["Mo", 0.4711, 0.8202, 0.0683], ["Te", 0.1344, 0.4854, 0.9949], ["Te", 0.1353, 0.4853, 0.1447], ["Mo", 0.4683, 0.3185, 0.0693], ["Te", 0.131, 0.9848, 0.9989], ["Te", 0.1355, 0.9857, 0.1456], ["Mo", 0.6355, 0.6517, 0.069], ["Te", 0.2986, 0.3165, 0.9969], ["Te", 0.3024, 0.321, 0.144], ["Mo", 0.803, 0.9863, 0.07], ["Te", 0.4685, 0.6512, 0.9947], ["Te", 0.4693, 0.6533, 0.1426], ["Mo", 0.6368, 0.1527, 0.0684], ["Te", 0.3018, 0.8201, 0.9958], ["Te", 0.3056, 0.8193, 0.1428], ["Mo", 0.8013, 0.4842, 0.0684], ["Te", 0.4657, 0.1493, 0.9957], ["Te", 0.4706, 0.1522, 0.1421], ["Mo", 0.9665, 0.8176, 0.0722], ["Te", 0.6336, 0.4837, 0.9941], ["Te", 0.6356, 0.4848, 0.143], ["Mo", 0.9687, 0.32, 0.0697], ["Te", 0.6381, 0.9866, 0.9944], ["Te", 0.6361, 0.9868, 0.1435], ["O", 0.3767, 0.3732, 0.8575], ["Y", 0.5156, 0.4645, 0.6766], ["O", 0.9272, 0.622, 0.6137], ["O", 0.5482, 0.7441, 0.4128], ["O", 0.2276, 0.8424, 0.3902], ["O", 0.8509, 0.0863, 0.7871], ["Ga", 0.7694, 0.5087, 0.6379], ["O", 0.4452, 0.5298, 0.6053], ["O", 0.8021, 0.8903, 0.409], ["O", 0.6477, 0.009, 0.4533], ["O", 0.2327, 0.1146, 0.7854], ["Y", 0.4643, 0.8963, 0.6823], ["O", 0.3166, 0.8681, 0.8296], ["O", 0.7492, 0.4091, 0.8021], ["O", 0.9232, 0.4506, 0.3252], ["Ga", 0.7256, 0.2738, 0.8502], ["O", 0.483, 0.279, 0.7735], ["Ga", 0.1985, 0.9918, 0.3841], ["O", 0.0244, 0.9159, 0.3749], ["O", 0.4249, 0.2618, 0.2527], ["O", 0.7211, 0.4403, 0.396], ["Ga", 0.0188, 0.5284, 0.5115], ["Ga", 0.8891, 0.2764, 0.3351], ["Y", 0.0026, 0.078, 0.4178], ["O", 0.1274, 0.6006, 0.5705], ["O", 0.2916, 0.0625, 0.6148], ["O", 0.4333, 0.5355, 0.7441], ["O", 0.7435, 0.1523, 0.7081], ["O", 0.6411, 0.4769, 0.5898], ["Y", 0.8886, 0.7592, 0.4317], ["Ga", 0.5751, 0.5257, 0.3268], ["O", 0.8419, 0.9224, 0.2807], ["Y", 0.3102, 0.6172, 0.5849], ["O", 0.5041, 0.6206, 0.3042], ["O", 0.2456, 0.012, 0.4602], ["Y", 0.0269, 0.9143, 0.2836], ["O", 0.3166, 0.686, 0.3556], ["Y", 0.1496, 0.2992, 0.6467], ["O", 0.6415, 0.6915, 0.6683], ["O", 0.8433, 0.9961, 0.6572], ["Ga", 0.6735, 0.8692, 0.4531], ["O", 0.4991, 0.2637, 0.4474], ["O", 0.2404, 0.7676, 0.269], ["O", 0.9717, 0.3508, 0.5382], ["Y", 0.2558, 0.2419, 0.3026], ["Ga", 0.3812, 0.406, 0.5529], ["O", 0.0732, 0.1541, 0.5767], ["O", 0.9857, 0.9415, 0.4942], ["Y", 0.6398, 0.6592, 0.5665], ["Y", 0.0387, 0.9738, 0.759], ["Y", 0.4091, 0.0835, 0.8247], ["Y", 0.4881, 0.1796, 0.5827], ["O", 0.4501, 0.3793, 0.3583], ["O", 0.8637, 0.2072, 0.2642], ["O", 0.7111, 0.5103, 0.7086], ["O", 0.5011, 0.4895, 0.4977], ["O", 0.8576, 0.4394, 0.4797], ["Y", 0.5751, 0.4132, 0.841], ["O", 0.2305, 0.4036, 0.3041], ["Ga", 0.9383, 0.7294, 0.5558], ["Y", 0.5483, 0.9354, 0.5463], ["Y", 0.1286, 0.7749, 0.8765], ["O", 0.9264, 0.1335, 0.4869], ["Ga", 0.6221, 0.0482, 0.3825], ["O", 0.0299, 0.5914, 0.7384], ["O", 0.1367, 0.5758, 0.45], ["O", 0.8417, 0.8129, 0.7413], ["Y", 0.6608, 0.2976, 0.7275], ["Y", 0.8061, 0.2213, 0.4814], ["O", 0.3474, 0.2465, 0.5361], ["O", 0.5962, 0.886, 0.746], ["O", 0.5186, 0.2708, 0.663], ["Y", 0.3334, 0.1357, 0.7023], ["Ga", 0.1379, 0.43, 0.4266], ["Ga", 0.0684, 0.2736, 0.5257], ["O", 0.1722, 0.4285, 0.7786], ["O", 0.9656, 0.2828, 0.6584], ["O", 0.3123, 0.309, 0.6896], ["O", 0.0015, 0.7264, 0.279], ["O", 0.5743, 0.9309, 0.3294], ["O", 0.247, 0.0159, 0.3096], ["O", 0.581, 0.2562, 0.8828], ["Y", 0.8305, 0.5688, 0.3085], ["O", 0.3154, 0.508, 0.4112], ["O", 0.8814, 0.2939, 0.8496], ["O", 0.3884, 0.0025, 0.735], ["O", 0.3294, 0.714, 0.7499], ["Ga", 0.6837, 0.0458, 0.7695], ["O", 0.2259, 0.4032, 0.5598], ["Y", 0.7676, 0.2065, 0.6182], ["Y", 0.0247, 0.5166, 0.6534], ["O", 0.1968, 0.6323, 0.8613], ["Y", 0.1195, 0.6662, 0.3422], ["O", 0.633, 0.4357, 0.2847], ["Ga", 0.341, 0.5539, 0.3301], ["O", 0.8093, 0.3862, 0.6558], ["O", 0.8505, 0.8051, 0.5971], ["O", 0.9347, 0.1511, 0.355], ["Y", 0.6712, 0.4321, 0.4943], ["Y", 0.573, 0.2769, 0.3567], ["O", 0.1532, 0.2987, 0.4577], ["Ga", 0.3475, 0.7355, 0.8272], ["O", 0.114, 0.8596, 0.5654], ["Ga", 0.9037, 0.1378, 0.706], ["O", 0.0786, 0.1148, 0.2647], ["O", 0.9508, 0.6385, 0.3869], ["O", 0.065, 0.162, 0.7229], ["O", 0.9603, 0.6015, 0.8543], ["Ga", 0.8866, 0.4655, 0.404], ["O", 0.4697, 0.7927, 0.6102], ["O", 0.1309, 0.9252, 0.6962], ["Ga", 0.8031, 0.8283, 0.6686], ["O", 0.4935, 0.7312, 0.8419], ["O", 0.7316, 0.6629, 0.3481], ["O", 0.7506, 0.0796, 0.5558], ["O", 0.7813, 0.6504, 0.5074], ["Y", 0.1713, 0.0556, 0.5392], ["O", 0.215, 0.1638, 0.3884], ["Y", 0.6158, 0.7146, 0.7652], ["Y", 0.8703, 0.9914, 0.5578], ["O", 0.6713, 0.8362, 0.5264], ["Y", 0.2639, 0.3095, 0.7787], ["Ga", 0.1915, 0.8917, 0.6315], ["O", 0.6825, 0.6109, 0.8164], ["O", 0.5529, 0.0559, 0.6216], ["Y", 0.0281, 0.4802, 0.819], ["O", 0.5259, 0.1266, 0.2836], ["O", 0.2132, 0.5127, 0.6635], ["Ga", 0.4229, 0.0932, 0.4583], ["Ga", 0.9216, 0.0989, 0.2807], ["Y", 0.3565, 0.339, 0.4376], ["Ga", 0.3819, 0.6833, 0.4282], ["O", 0.0558, 0.8207, 0.8014], ["Y", 0.2166, 0.8046, 0.4851], ["O", 0.6699, 0.2611, 0.5387], ["Ga", 0.2899, 0.5519, 0.7325], ["Y", 0.1944, 0.8019, 0.7453], ["O", 0.251, 0.7931, 0.6578], ["O", 0.7324, 0.218, 0.3777], ["Y", 0.8607, 0.6285, 0.7829], ["O", 0.6174, 0.129, 0.8057], ["O", 0.9679, 0.3553, 0.4088], ["O", 0.4739, 0.0624, 0.3913], ["O", 0.4179, 0.0054, 0.5196], ["O", 0.0131, 0.6906, 0.4946], ["Y", 0.3824, 0.9295, 0.3177], ["O", 0.3711, 0.7479, 0.4957], ["Y", 0.6726, 0.8134, 0.3322], ["O", 0.2517, 0.0006, 0.8883], ["H", 0.4451, 0.1932, 0.2549], ["H", 0.1772, 0.7749, 0.248], ["H", 0.513, 0.3407, 0.2588], ["H", 0.5979, 0.1337, 0.2641], ["H", 0.8797, 0.1622, 0.8109], ["H", 0.3439, 0.3862, 0.8914], ["H", 0.2122, 0.0512, 0.8899], ["H", 0.4875, 0.6898, 0.8766]]}, "structure_after_r2scan": {"lattice_angstrom": [[12.271, 0.0, 0.0], [-6.135, 10.627, 0.0], [0.0, 0.0, 24.218]], "sites_fractional": [["Mo", 0.0688, 0.5893, 0.0681], ["Te", 0.7415, 0.2595, 0.9947], ["Te", 0.7413, 0.2618, 0.1429], ["Mo", 0.2412, 0.9312, 0.0684], ["Te", 0.9055, 0.5946, 0.9938], ["Te", 0.904, 0.5894, 0.1438], ["Mo", 0.071, 0.0932, 0.0688], ["Te", 0.7418, 0.7624, 0.995], ["Te", 0.7373, 0.759, 0.1435], ["Mo", 0.2397, 0.4307, 0.0676], ["Te", 0.9067, 0.0946, 0.994], ["Te", 0.9076, 0.0956, 0.1437], ["Mo", 0.4113, 0.7615, 0.0676], ["Te", 0.0718, 0.4266, 0.9927], ["Te", 0.0743, 0.4278, 0.1441], ["Mo", 0.4086, 0.2606, 0.067], ["Te", 0.0693, 0.9237, 0.9956], ["Te", 0.0734, 0.9279, 0.143], ["Mo", 0.5719, 0.5944, 0.0675], ["Te", 0.2383, 0.2599, 0.9944], ["Te", 0.2419, 0.263, 0.1411], ["Mo", 0.7415, 0.9293, 0.0693], ["Te", 0.4071, 0.5947, 0.9926], ["Te", 0.4066, 0.5944, 0.1428], ["Mo", 0.5737, 0.0929, 0.069], ["Te", 0.2401, 0.7615, 0.9966], ["Te", 0.2401, 0.7594, 0.1395], ["Mo", 0.7399, 0.4277, 0.0674], ["Te", 0.4098, 0.0938, 0.9937], ["Te", 0.4074, 0.0949, 0.1425], ["Mo", 0.9049, 0.7574, 0.0703], ["Te", 0.5741, 0.4291, 0.9928], ["Te", 0.5736, 0.4285, 0.1408], ["Mo", 0.9096, 0.2616, 0.069], ["Te", 0.5767, 0.9294, 0.9937], ["Te", 0.5735, 0.9271, 0.1439], ["O", 0.3851, 0.3861, 0.8577], ["Y", 0.5292, 0.4787, 0.6771], ["O", 0.9411, 0.6355, 0.6138], ["O", 0.563, 0.7586, 0.4134], ["O", 0.2444, 0.8553, 0.3903], ["O", 0.8619, 0.0962, 0.7886], ["Ga", 0.7838, 0.5219, 0.6387], ["O", 0.4611, 0.5438, 0.605], ["O", 0.8167, 0.8998, 0.4099], ["O", 0.6652, 0.0223, 0.4542], ["O", 0.2448, 0.1274, 0.7854], ["Y", 0.4757, 0.9103, 0.6832], ["O", 0.3276, 0.8833, 0.831], ["O", 0.7576, 0.4216, 0.8035], ["O", 0.9347, 0.4614, 0.3248], ["Ga", 0.7323, 0.2839, 0.8507], ["O", 0.4932, 0.293, 0.7736], ["Ga", 0.2144, 0.0036, 0.3846], ["O", 0.0401, 0.9267, 0.3758], ["O", 0.439, 0.2745, 0.2512], ["O", 0.7365, 0.4557, 0.3969], ["Ga", 0.0355, 0.5407, 0.5112], ["Ga", 0.9054, 0.2885, 0.3359], ["Y", 0.0166, 0.0881, 0.4188], ["O", 0.1429, 0.6153, 0.5703], ["O", 0.3071, 0.0757, 0.6148], ["O", 0.4458, 0.5509, 0.744], ["O", 0.7606, 0.1667, 0.7089], ["O", 0.6556, 0.4889, 0.5905], ["Y", 0.9021, 0.7685, 0.4308], ["Ga", 0.5928, 0.5377, 0.3272], ["O", 0.8568, 0.9316, 0.2806], ["Y", 0.3254, 0.6315, 0.5846], ["O", 0.5201, 0.6318, 0.3057], ["O", 0.2618, 0.0243, 0.4605], ["Y", 0.0419, 0.9261, 0.2844], ["O", 0.3312, 0.6963, 0.3564], ["Y", 0.1644, 0.3152, 0.6464], ["O", 0.6552, 0.7042, 0.6687], ["O", 0.8622, 0.0099, 0.6587], ["Ga", 0.6891, 0.8813, 0.4541], ["O", 0.516, 0.2766, 0.4477], ["O", 0.2609, 0.7876, 0.2695], ["O", 0.9888, 0.3645, 0.5378], ["Y", 0.2714, 0.2526, 0.3035], ["Ga", 0.3969, 0.4201, 0.5527], ["O", 0.0893, 0.1681, 0.5771], ["O", 0.0012, 0.9558, 0.4947], ["Y", 0.6563, 0.6716, 0.5667], ["Y", 0.0496, 0.9877, 0.7586], ["Y", 0.4161, 0.0973, 0.825], ["Y", 0.5039, 0.1941, 0.5833], ["O", 0.4664, 0.3907, 0.3583], ["O", 0.8854, 0.2224, 0.2646], ["O", 0.724, 0.5235, 0.7092], ["O", 0.5181, 0.5023, 0.4977], ["O", 0.8743, 0.4518, 0.4791], ["Y", 0.5835, 0.4251, 0.8414], ["O", 0.2435, 0.4127, 0.3093], ["Ga", 0.9539, 0.7427, 0.5555], ["Y", 0.5646, 0.9501, 0.5476], ["Y", 0.1379, 0.7903, 0.8762], ["O", 0.9417, 0.1463, 0.4872], ["Ga", 0.6399, 0.0617, 0.3836], ["O", 0.0413, 0.6053, 0.739], ["O", 0.1551, 0.5881, 0.4508], ["O", 0.8535, 0.8237, 0.742], ["Y", 0.6726, 0.3108, 0.7284], ["Y", 0.8223, 0.2344, 0.482], ["O", 0.3639, 0.2605, 0.5361], ["O", 0.6083, 0.8995, 0.7462], ["O", 0.5321, 0.2846, 0.6638], ["Y", 0.3457, 0.15, 0.7022], ["Ga", 0.1562, 0.4425, 0.4262], ["Ga", 0.0846, 0.2864, 0.5254], ["O", 0.1837, 0.4439, 0.7786], ["O", 0.9804, 0.2963, 0.6581], ["O", 0.3252, 0.3234, 0.6898], ["O", 0.0208, 0.7397, 0.2782], ["O", 0.5918, 0.9456, 0.3299], ["O", 0.2642, 0.0303, 0.3101], ["O", 0.5846, 0.2625, 0.8826], ["Y", 0.8479, 0.5817, 0.3067], ["O", 0.3348, 0.5219, 0.4135], ["O", 0.8895, 0.3072, 0.8501], ["O", 0.3981, 0.0153, 0.7355], ["O", 0.3415, 0.7296, 0.7503], ["Ga", 0.6967, 0.0596, 0.7698], ["O", 0.2419, 0.4177, 0.5593], ["Y", 0.7831, 0.2221, 0.6184], ["Y", 0.0412, 0.5345, 0.6536], ["O", 0.2058, 0.647, 0.8601], ["Y", 0.1373, 0.6806, 0.3414], ["O", 0.6495, 0.4483, 0.2845], ["Ga", 0.3583, 0.5649, 0.3326], ["O", 0.8251, 0.4011, 0.6576], ["O", 0.8646, 0.8176, 0.5976], ["O", 0.9394, 0.1543, 0.3565], ["Y", 0.6871, 0.4443, 0.4949], ["Y", 0.5914, 0.2906, 0.3576], ["O", 0.1691, 0.3096, 0.4576], ["Ga", 0.3584, 0.7504, 0.8277], ["O", 0.1278, 0.8735, 0.5652], ["Ga", 0.9182, 0.1529, 0.7066], ["O", 0.0936, 0.1259, 0.2666], ["O", 0.968, 0.6513, 0.3858], ["O", 0.0797, 0.1797, 0.7249], ["O", 0.9706, 0.6167, 0.8546], ["Ga", 0.9018, 0.4784, 0.4034], ["O", 0.4814, 0.8073, 0.6113], ["O", 0.1428, 0.9406, 0.6957], ["Ga", 0.8169, 0.8405, 0.6692], ["O", 0.5025, 0.7426, 0.8425], ["O", 0.7493, 0.6761, 0.3477], ["O", 0.7672, 0.0937, 0.557], ["O", 0.798, 0.6634, 0.5078], ["Y", 0.1867, 0.0696, 0.539], ["O", 0.2303, 0.175, 0.3892], ["Y", 0.6276, 0.7282, 0.7652], ["Y", 0.8859, 0.005, 0.5586], ["O", 0.6858, 0.849, 0.5275], ["Y", 0.2727, 0.3221, 0.7784], ["Ga", 0.2041, 0.9053, 0.6316], ["O", 0.6914, 0.6229, 0.817], ["O", 0.5691, 0.0714, 0.623], ["Y", 0.0369, 0.4939, 0.8191], ["O", 0.5438, 0.1431, 0.284], ["O", 0.2281, 0.5276, 0.6634], ["Ga", 0.4388, 0.1061, 0.4589], ["Ga", 0.9358, 0.1086, 0.2817], ["Y", 0.3732, 0.3515, 0.4379], ["Ga", 0.3969, 0.6969, 0.4293], ["O", 0.066, 0.8346, 0.8003], ["Y", 0.232, 0.8175, 0.4854], ["O", 0.6874, 0.2754, 0.5396], ["Ga", 0.3023, 0.5673, 0.733], ["Y", 0.2049, 0.8159, 0.7456], ["O", 0.2601, 0.8045, 0.6587], ["O", 0.7489, 0.2324, 0.379], ["Y", 0.8702, 0.6421, 0.7832], ["O", 0.6274, 0.1433, 0.8035], ["O", 0.9875, 0.3697, 0.4073], ["O", 0.4914, 0.0759, 0.3922], ["O", 0.4352, 0.0207, 0.5208], ["O", 0.0291, 0.7031, 0.4943], ["Y", 0.4016, 0.9459, 0.3181], ["O", 0.3877, 0.7635, 0.4965], ["Y", 0.6877, 0.8255, 0.3328], ["O", 0.2511, 0.0118, 0.8881], ["H", 0.4593, 0.206, 0.2538], ["H", 0.1961, 0.7933, 0.2489], ["H", 0.5262, 0.352, 0.2581], ["H", 0.6161, 0.1506, 0.2646], ["H", 0.8917, 0.1716, 0.8127], ["H", 0.3597, 0.4215, 0.8869], ["H", 0.2108, 0.0619, 0.888], ["H", 0.4931, 0.6942, 0.8754]]}, "definitions": "The barrier for holes is the channel's valence edge less the insulator's, and that for electrons is the insulator's conduction edge less the channel's. By our own rule, the glass's valence edge passes over one filled level for every 20 anions, which in oxides usually puts it 0.2 to 0.7 eV under the highest, and with nitrogen can put it further. Its conduction edge passes over up to as many empty levels that are spread over fewer than ten atoms.", "run_times": ["r²SCAN and HSE06 on the channel in our DFT code, 2 runs (3 to 12 atoms): 17 to 235 s each on 16 vCPUs (AMD EPYC, Intel Xeon).", "melt, quench and vibrations of the glass with PET-MAD, 6 runs (105 atoms): 2,072 to 2,583 s each on 4 vCPUs (AMD EPYC).", "r²SCAN relaxation of the glass in our DFT code, 6 runs (105 atoms): 153 to 570 s each on 16 vCPUs (AMD EPYC, Intel Xeon).", "levels of the glass in our DFT code, once with HSE06 and twice with dielectric-dependent PBE0, 6 runs (105 atoms): 259 to 563 s each on 16 vCPUs (AMD EPYC, Intel Xeon).", "melt and quench of the film with PET-MAD, 16 runs (157 atoms): 2,466 to 3,402 s each on 4 vCPUs (AMD EPYC).", "relaxation of the sheet on the film with PET-MAD and D3, 16 runs (193 atoms): 459 to 888 s each on 4 vCPUs (AMD EPYC, Intel Xeon).", "r²SCAN+rVV10 relaxation of the stack in our DFT code, 15 runs (193 atoms): 101 to 223 s each on 16 vCPUs (AMD EPYC, Intel Xeon).", "r²SCAN+rVV10 relaxation of the stack in our DFT code, with no result as it stopped with an error, 2 runs: 400 to 484 s each on 16 vCPUs (AMD EPYC)."]}